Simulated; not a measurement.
{"material": "amorphous Hf₆₂Ti₃₈ oxide", "nominal_atomic_percent": {"Hf": 20.67, "O": 66.67, "Ti": 12.67}, "how_its_cells_were_made": "The learned potential PET-MAD-S 1.6 cooled 6 melts of about 102 atoms (starting temperature 4000 to 4500 K) at 87 to 98 K/ps, with its pressure corrected to DFT's, to 45% of their starting temperature, and then to 300 K in a few ps. VASP, in r²SCAN+rVV10 without spin, then relaxed each glass's atoms and volume at 0 K. Springs kept the hot anions from pairing. So fast a quench leaves more disorder than a real glass has, and the composition may really crystallise or unmix.", "cell": "Number 2 of 6. One cell's values scatter about the glass's.", "atoms_in_the_cell": {"Hf": 21, "O": 68, "Ti": 13}, "structure": {"method": "A learned potential's quench, last relaxed in r²SCAN+rVV10 by our DFT code.", "cubic_cell_side_angstrom": 10.73, "positions_angstrom": {"Hf": [[2.75, 2.57, 5.47], [6.58, 2.06, 9.22], [1.94, 6.68, 5.23], [5.72, 7.98, 10.25], [6.54, 2.09, 5.81], [6.25, 9.56, 7.4], [3.67, 3.1, 8.87], [6.26, 5.45, 8.19], [9.97, 5.81, 7.96], [1.13, 4.05, 3.2], [8.89, 8.62, 5.41], [4.01, 0.23, 10.2], [5.06, 7.27, 5.37], [0.39, 7.22, 2.22], [2.42, 5.81, 8.27], [9.21, 0.43, 7.58], [5.82, 1.43, 1.94], [1.95, 1.1, 1.87], [0.6, 3.93, 10.7], [8.34, 5.9, 0.0], [0.88, 10.2, 4.45]], "O": [[0.69, 5.38, 1.43], [1.66, 8.73, 5.98], [0.66, 4.65, 8.78], [2.37, 0.56, 5.76], [2.06, 10.36, 0.28], [2.4, 1.86, 9.77], [8.96, 10.17, 0.77], [4.77, 2.89, 5.15], [2.53, 10.27, 8.57], [2.1, 7.5, 9.23], [6.28, 5.87, 10.31], [4.7, 1.41, 8.58], [7.66, 3.8, 4.65], [8.69, 1.8, 6.03], [8.18, 5.17, 8.73], [0.5, 8.39, 0.52], [0.36, 0.74, 3.07], [9.07, 6.93, 6.46], [6.38, 3.35, 7.54], [4.17, 9.18, 0.69], [9.9, 6.88, 9.64], [7.08, 0.78, 7.67], [5.91, 3.32, 2.65], [8.32, 9.37, 7.31], [2.4, 7.7, 1.89], [1.43, 3.01, 1.53], [7.82, 8.16, 10.04], [9.14, 7.38, 1.49], [3.87, 4.8, 1.86], [4.35, 5.11, 8.6], [9.75, 3.59, 3.29], [2.69, 4.52, 10.17], [0.62, 5.95, 3.88], [5.12, 10.49, 2.82], [0.94, 6.29, 6.91], [9.39, 4.2, 0.12], [4.01, 6.88, 10.66], [6.91, 1.17, 3.85], [5.27, 9.65, 9.17], [6.1, 0.78, 0.04], [3.51, 6.39, 6.5], [0.72, 3.01, 5.1], [0.3, 1.35, 7.92], [5.51, 8.37, 3.64], [8.57, 1.55, 9.45], [2.68, 2.4, 3.46], [10.07, 10.29, 5.79], [6.51, 5.86, 6.21], [10.68, 8.48, 3.89], [3.92, 1.38, 1.21], [6.77, 8.56, 5.63], [5.34, 3.43, 10.21], [2.72, 3.57, 7.22], [4.37, 8.97, 6.55], [5.28, 5.7, 4.06], [5.71, 0.2, 5.79], [6.42, 7.8, 1.42], [9.45, 4.5, 6.29], [10.24, 9.99, 9.14], [8.25, 6.8, 4.11], [7.89, 2.17, 1.5], [6.01, 7.48, 8.17], [8.02, 9.37, 3.57], [0.12, 1.57, 0.1], [7.69, 5.25, 1.92], [2.58, 10.11, 3.15], [3.33, 7.71, 4.2], [2.73, 4.68, 4.48]], "Ti": [[8.08, 5.57, 5.42], [3.85, 8.85, 2.71], [9.63, 3.09, 5.15], [7.85, 3.69, 2.65], [9.09, 1.16, 0.44], [4.46, 4.27, 3.55], [7.67, 7.8, 2.6], [2.8, 9.8, 6.82], [1.03, 0.58, 9.32], [2.37, 8.34, 0.11], [4.39, 5.12, 0.18], [9.53, 8.73, 10.35], [6.31, 10.12, 4.19]]}}, "density": {"method": "The volume that VASP's r²SCAN+rVV10 gave after the learned potential's quench.", "known_error": "It was 4% from the measured density (root mean square) in 45 oxide glasses and dense films.", "g_per_cm3": 7.34}, "thermal_conductivity": {"method": "Calculated by the harmonic theory of Allen and Feldman, in r²SCAN+rVV10 without spin, by our plane-wave PAW DFT code. That relaxed the cell's atoms again at its volume, to 0.003 eV/Å, and found its force constants by perturbation theory, at 500 eV and Γ. They were interpolated to 4×4×4 wavevectors, with the long-ranged forces of the Born charges. A mode's diffusivity sums its couplings to the others by the heat flux, and we gave that sum's delta function a Gaussian's standard deviation of 1.1 meV, which is four spacings of the lower half of the modes. The modes have Bose–Einstein statistics, and the structure is frozen at every temperature. Anharmonicity, the long free paths of sound waves, any electrons' heat and a film's interfaces are left out.", "known_error": "It usually reads low, and it failed its check on films. For about 55 bulk oxide glasses at room temperature, it gave a median 0.8 of the measured value, and 0.65 to 1.1 for eight in ten. About a quarter of those were measured as diffusivities, which we multiplied by our own heat capacities. For 19 oxide and nitride films the median was 0.8 too, but that range was 0.5 to 1.6, and it predicted the changes between one laboratory's films no better than assuming none. In–Zn and In–Ga–Zn oxides read 0.45 to 0.75, and no oxide of Hf or Zr could be checked. Other temperatures are nearly unchecked, and the cold values can be much lower still, as Si₃N₄'s was at 100 K.", "at_300_k_w_per_m_k": 0.872, "along_x_y_and_z_at_300_k_w_per_m_k": [0.919, 0.84, 0.855], "by_temperature_w_per_m_k": {"100 K": 0.4, "150 K": 0.57, "200 K": 0.701, "250 K": 0.8, "300 K": 0.872, "400 K": 0.964, "500 K": 1.02, "600 K": 1.05}}, "dielectric_response": {"method": "Perturbation theory in r²SCAN+rVV10 by our DFT code, on a shifted 2×2×2 mesh, with the ions' part from the harmonic modes at Γ. One soft mode can dominate that part in a cell.", "known_error": "These weren't themselves checked against measurements. In 356 oxide cells both constants were a median 2% above those of a method in VASP, whose static constant erred by about 25% against measured oxides. That one was 1.6 to 1.8 times too high for five of nine films with much La or Zr, and only 0.4 to 0.6 of the four highest measured constants, those of Nb₂O₅, SrTa₂O₆, LaLuO₃ and a bismuth borate.", "electronic_dielectric_constant": 4.69, "static_dielectric_constant": 21.2, "mean_born_charges_e": {"Hf": 5.18, "O": -2.51, "Ti": 4.78}}, "run_times": ["r²SCAN+rVV10 relaxation, perturbation theory with a field and Allen–Feldman sums in our DFT code (102 atoms): 1,398 s on 16 vCPUs (AMD EPYC)."]}